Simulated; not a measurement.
{"formula": "Pd12Sn3As", "space_group": "P4/mmm", "property": "electric field gradients and quadrupole couplings", "method": {"name": "r²SCAN", "program": "dft", "known_error": "In our tests on 74 crystals, 83 quadrupole couplings of various elements lay typically 10% from the measured ones, and within 25% four times in five, though small ones can be far off."}, "notes": ["The gradients are for atoms at rest. Vzz is the tensor's principal value of largest size. A coupling is the size of eQVzz/h, for the isotope's tabulated quadrupole moment Q (Stone, IAEA, INDC(NDS)-0833, 2021). A site's number counts its element's sites in the structure's order.", "Spin–orbit coupling is left out, which can move the gradients at and beside Sn. In our tests it moved some heavy elements' by next to nothing, and Bi's in Bi₂Se₃ by over half."], "caution": "Some of these results are doubtful; see the notes after them.", "values": {"sites": {"Pd1": {"Vzz_1e21_V_per_m2": null}, "Pd2": {"Vzz_1e21_V_per_m2": null}, "Pd3": {"Vzz_1e21_V_per_m2": null}, "Pd4": {"Vzz_1e21_V_per_m2": null}, "Pd5": {"Vzz_1e21_V_per_m2": null}, "Sn1": {"Vzz_1e21_V_per_m2": null}, "Sn2": {"Vzz_1e21_V_per_m2": 0.14, "asymmetry": 0.0}, "As": {"Vzz_1e21_V_per_m2": 1.16, "asymmetry": 0.0, "Vzz_axis": "along c", "isotope": "75As", "quadrupole_coupling_size_MHz": 8.74, "highest_NQR_line_MHz": 4.37}}}, "structure": {"cell": {"a": 3.988, "c": 15.89}, "sites": [["Pd", "1a", 0, 0, 0], ["Pd", "1b", 0, 0, 0.5], ["Pd", "2g", 0, 0, 0.2538], ["Pd", "4i", 0, 0.5, 0.1266], ["Pd", "4i", 0, 0.5, 0.3794], ["Sn", "1c", 0.5, 0.5, 0], ["Sn", "2h", 0.5, 0.5, 0.2515], ["As", "1d", 0.5, 0.5, 0.5]], "relaxed_in": "r²SCAN", "starting_structure": "a calculated one from the Alexandria database"}, "ground_state": {"method": "r²SCAN", "program": "dft", "energy_above_hull_meV_per_atom": 48, "magnetic_order": "none"}, "notes_on_the_results": {"notes": ["In 10²¹ V/m², Vzz comes out as −7.95 (asymmetry 0.00) at Pd1, −8.8 (asymmetry 0.00) at Pd2, −7.58 (asymmetry 0.00) at Pd3, −8.26 (asymmetry 0.04) at Pd4 and −7.81 (asymmetry 0.16) at Pd5. That isn't given as a value, since it's what is left of large parts that cancel, on which our codes have disagreed.", "In 10²¹ V/m², Vzz comes out as +0.09 (asymmetry 0.00) at Sn1. That isn't given as a value, since it changes much with the k-points.", "At As, a coarser mesh of k-points changes the gradient by 10%.", "By Löwdin's projections, As's p orbital along the axis of Vzz holds 1.07 electrons, and the two across it 1.10 each on average. These counts move charge from anions to cations, so they compare only between sites with like neighbours, and to about 0.03 electron. In our tests an imbalance of under 0.2 electron followed the gradient poorly.", "At Sn2, a coarser mesh of k-points may change the gradient by up to a quarter, or by 0.04 × 10²¹ V/m² where it is small."]}, "run_times": {"this_property": ["r²SCAN single point with electric field gradients (16 atoms, 726 k-points): 9 s on 16 vCPUs (AMD EPYC).", "r²SCAN single point with electric field gradients (16 atoms, 392 k-points): 59 s on 4 vCPUs (Intel Xeon).", "r²SCAN single point (16 atoms, 864 k-points): 41 s on 16 vCPUs (Intel Xeon).", "Together these used 17 vCPU-minutes."]}}